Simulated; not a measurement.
{"fragment": "H", "formula": "H", "covered_by": "C*, 16 in the cell, or 11.4 a nm²", "face": "Al₃Ti(110)", "about": "Part of a network of reactions for the thermal atomic layer deposition of Al3Ti on itself. The slab was cut from the crystal at rev-vdW-DF2's lattice (a = 3.833, c = 8.610 Å), and is 8.1 Å thick, with its lowest 57% of atoms held and Al outermost. In rev-vdW-DF2 it had the lowest surface energy of 23 endings of 9 low-index faces that aren't polar, each in its smallest cell, at chemical potentials midway between those of the film's equilibria with its two neighbouring solids. In rev-vdW-DF2's tests of this slab with Cl, CO and an adatom, a finer k-mesh than the energies' moved an energy of adsorption by up to 0.03 eV (1.9%), a wider cell (where the site was the same) by 0.007 eV (0.5%), and more held layers by 0.07 eV (4.5%), where the percentages are of those energies' mean size.", "method": "Plane-wave PAW DFT in our DFT code. rev-vdW-DF2 made the structures and vibrations, from starts that learned potentials proposed, and r²SCAN+rVV10, optB88-vdW and RPBE are single points on those structures. optB88-vdW is close kin to rev-vdW-DF2, so their agreement shows little. RPBE has no dispersion, so it binds large fragments too weakly, to the slab and to each other. A star marks what is adsorbed. Energies are electronic, with no zero-point energy unless they say so. PET-MAD ran with D3 dispersion. The slab is Al66Ti18, with its lowest 48 atoms held, in a cell of 1.40 nm² by 25 Å, with a dipole correction. Its k-mesh is 2×2 shifted for structures and 3×3 shifted for energies, which are extrapolated from a Gaussian smearing of 0.2 eV. Each energy had a search for lower electronic states. rev-vdW-DF2's also tested for a magnet, and the other methods have spin only where it found one. In a bond or a structure the slab's atoms are marked (s) and the layer's (l), and z is from the slab's highest atom under the layer alone. Atoms count as bonded within 1.22 times the sum of their covalent radii plus 0.1 Å, and hollows of different stacking aren't told apart. Wavenumbers are with the slab held still, so by the reduced mass the stretch of a bond to one of its atoms is too low, by up to about half where that atom is much the lighter. The layer is held still too, so the stretch of a heavy atom's bond to one of its light atoms can be several times too low. The layer's copies are spectators, and whatever the equation names is added to them. Every structure has that same count, which stay whole on the slab but are arranged anew, and its energy is taken against the layer alone, as its own search arranged it, which needn't be the lowest way. What is added can squeeze the spectators into the rest of a small cell, which can cost more than on a wide face at this coverage. Only a metal atom that is added, bare or in a complex, may bond to spectators, and not if one of its ligands is their like. Any other bond to one counts as another species, and so as another step. Whether such a layer would form, or last at a process's temperature, isn't tested here.", "the_layer_alone_in_rev-vdW-DF2": {"copies_by_their_bonds": {"C to 4 Al and 1 Ti": 7, "C to 3 Al and 1 Ti": 4, "C to 4 Al and 2 Ti": 4, "C to 5 Al and 1 Ti": 1}, "copies_under_a_slab_atom": 10, "it_rebuilds_the_face": "It moves atoms of the slab by up to about 1.7 Å."}, "known_errors": ["Against 9 binding energies of H, O and small molecules on Ru, Rh and Ir, derived from measurements, the mean absolute error was 0.33 eV (29% of the mean size) in rev-vdW-DF2, 0.49 (43%) in r²SCAN+rVV10, 0.33 (29%) in optB88-vdW and 0.29 (25%) in RPBE. In rev-vdW-DF2, all of them were too strong. RPBE's error is mostly that of NH₃ and two alkanes, which it binds too weakly or not at all. In rev-vdW-DF2, 7 differences between them of over 0.2 eV (0.61 on average) were 25% off, and 100% had the right sign. So rev-vdW-DF2 missed our pass mark (0.2 eV and 25%, with differences under 50% off and 85% right in sign). Trends between faces are barely tested. No measured case had a halogen, a precursor or a large ligand, or was on Mo or a compound.", "That check is of clean faces. Among spectators only two values were checked, water's binding among O on Ru and CO's barrier to burning among O on Rh (with 0.44 of a layer, against the measured 0.5), and the mean absolute error was 0.18 eV (20% of the mean size) in rev-vdW-DF2, 0.33 (37%) in r²SCAN+rVV10, 0.18 (21%) in optB88-vdW and 0.27 (30%) in RPBE. These are too few for a pass.", "A lower arrangement may exist. A fragment that is no step's reactant has seldom had such a start.", "Of 161 random states and tops on covered faces, a search twice as long from another seed found one lower by over 0.1 eV for 29 (18%), by 1.12 eV at most, and only a higher one for 25. It found one for 1 of the 2 that had none.", "In 14 random cases with no spin in the narrower cells, VASP's r²SCAN+rVV10 gave the saddles' heights over their two ends within 0.008 eV of this program's on average (1.0% of their mean size), and 0.04 eV at worst."], "search": "The learned potential PET-MAD relaxed 124 starts, and then 64 changes to the lowest. Some were set aside, as two spectators came within bonding distance (82 starts); it bonded to a spectator (6 starts); one of the slab's atoms left its site (3 starts). Another learned potential relaxed the lowest again. DFT relaxed 5 of the proposed structures.", "reaction": "0.5 H2(g) → H*", "its_energy_eV": {"covered": {"rev-vdW-DF2": -0.65, "r²SCAN+rVV10": -0.8, "optB88-vdW": -0.67, "RPBE": -0.51, "range": "0.29 eV, 44% of their mean size (0.15 eV without RPBE)", "signs": "agree"}, "clean": {"rev-vdW-DF2": -0.15, "r²SCAN+rVV10": -0.18, "optB88-vdW": -0.14, "RPBE": 0.01}}, "rise_from_the_clean_face_eV": {"rev-vdW-DF2": -0.5, "r²SCAN+rVV10": -0.61, "optB88-vdW": -0.53, "RPBE": -0.52, "range": "0.11 eV, 20% of their mean size (0.11 eV without RPBE)", "signs": "agree"}, "in_rev-vdW-DF2": {"bonded": "H to 2 Al", "bonded_on_the_clean_face": "H to 2 Al and 1 Ti", "bonds_to_the_slab_Å": {"H1–Al(s)": [1.77, 1.84]}, "bader_charge_e": "not given, as its basins were doubtful", "work_function_eV": {"the_layer_alone": 4.08, "with_it": 4.03}, "wavenumbers_cm-1": "579 941 1254", "to_the_nearest_spectators_Å": ["H1–C(l) 2.74", "H1–C(l) 3.17", "H1–C(l) 3.33"], "structure_Å": "H1 0.00 0.00 0.76; Al(s) -1.43 0.64 -0.20; Al(s) 0.99 -0.55 -0.60; C(l) -0.67 -0.39 -1.87; C(l) -1.15 2.54 -0.76; C(l) 1.97 -2.19 -0.79"}, "notes_on_the_results": {"doubts": ["H*, with the layer, moves an atom of the slab by about 1.52 Å, so it doesn't simply lie on the face as that was cut."]}, "run_times": ["a search for a fragment's layers with the learned potential PET-MAD (108 atoms): 3,898 s on 16 vCPUs (AMD EPYC).", "anneals by molecular dynamics, and relaxations with a learned potential, and not DFT (100 atoms): 83 s on one shared H100.", "relaxations with a learned potential, and not DFT, 2 runs (100 to 101 atoms): 1 to 2 s each on one shared H100.", "rev-vdW-DF2 relaxation of a slab in our DFT code, 10 runs (100 to 101 atoms): 73 to 731 s each on 16 vCPUs (AMD EPYC, Intel Xeon).", "rev-vdW-DF2 single point on a slab in our DFT code, with a search for lower electronic states, 5 runs (100 to 101 atoms): 25 to 400 s each on 16 vCPUs (AMD EPYC, Intel Xeon).", "a search for a fragment's poses with the learned potential PET-MAD (85 atoms): 64 s on 16 vCPUs (Intel Xeon).", "a search for a fragment's poses among spectators with the learned potential PET-MAD (101 atoms): 606 s on 16 vCPUs (Intel Xeon).", "r²SCAN+rVV10 single point on a slab in our DFT code, with a search for lower electronic states, 2 runs (100 to 101 atoms): 135 to 173 s each on 16 vCPUs (AMD EPYC).", "optB88-vdW single point on a slab in our DFT code, with a search for lower electronic states, 2 runs (100 to 101 atoms): 59 to 76 s each on 16 vCPUs (AMD EPYC).", "RPBE single point on a slab in our DFT code, with a search for lower electronic states, 2 runs (100 to 101 atoms): 35 to 108 s each on 16 vCPUs (AMD EPYC, Intel Xeon).", "rev-vdW-DF2 force constants of an adsorbate by finite differences in our DFT code (101 atoms): 72 s on 16 vCPUs (AMD EPYC)."]}